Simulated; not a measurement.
{"formula": "Ca3Cu6Zn2", "space_group": "Im-3m", "property": "optical response and colour of a metal", "method": {"name": "r²SCAN", "program": "dft", "known_error": "In our tests on 21 metals, its reflectance near 633 nm missed the measured one by 4 percentage points in the median, but by 19 to 28 in copper, TiN and AuAl₂, and in an earlier test by 38 in VN."}, "notes": ["The spectrum is that of independent particles, without local fields or spin–orbit coupling. The free electrons' damping isn't calculated, but taken as 0.1 eV. The transitions between bands are smeared by 0.1 eV, and their lifetimes, which would smooth peaks and dips, are left out.", "A reflectance is a flat surface's at normal incidence, and the colour is that of its mirror reflection in daylight. They and ε are means over polarisations. The film is free-standing and has that mean ε, and the sunlight is AM1.5G. The sphere is far smaller than the wavelength, and a value for a range is a mean over photon energy.", "r²SCAN puts the filled d bands of Cu too high, so any transitions from them begin too low, in a true metal by some tenths of an eV.", "The lowest plasmon is taken as the first energy at which ε₁ rises through zero with an ε₂ under 2, or under 5 if that zero is sharp. The strongest peak of energy loss can lie far higher. Over 8 eV ε₁ often grazes zero, so the plasmon can be many eV wide, and another zero could have counted. Its energy hasn't been tested against measurement."], "values": {"unscreened_plasma_energy_of_free_electrons_eV": 4.34, "lowest_plasmon_eV": 11.61, "interband_onset_eV": null, "reflectance_percent": {"450 nm": 52, "550 nm": 63, "633 nm": 70, "650 nm": 72}, "permittivity_at_633_nm": {"ε1": -10, "ε2": 9.0}, "interband_ε2": {"0.5 eV": 101, "0.75 eV": 47, "1 eV": 26, "1.25 eV": 20, "1.5 eV": 12, "2 eV": 8.6, "3 eV": 7.6, "5 eV": 3.7}, "plasmonic_quality_−ε1/ε2_at_633_nm": 1.1, "colour_CIELAB": {"L*": 83, "a*": 3, "b*": 10, "C*": 11}, "sunlight_absorbed_by_an_opaque_piece_percent": 29, "daylight_through_a_10_nm_film_percent": 42, "absorption_of_a_small_sphere_in_water_um2_per_um3": {"400 to 700 nm": 29, "700 to 1350 nm": 4.1}, "mean_interband_ε2_from_800_to_2500_nm": 34}, "structure": {"cell": {"a": 9.147}, "sites": [["Ca", "12e", 0.2891, 0, 0], ["Cu", "24h", 0, 0.3301, 0.3301], ["Zn", "8c", 0.25, 0.25, 0.25]], "relaxed_in": "r²SCAN", "starting_structure": "a calculated one from the Alexandria database"}, "ground_state": {"method": "r²SCAN", "program": "dft", "energy_above_hull_meV_per_atom": 34, "magnetic_order": "none"}, "notes_on_the_results": {"notes": ["With the transitions between bands, the lowest plasmon lies at 11.61 eV, where the mean ε₁ rises through zero and ε₂, with the free electrons' part, is 0.92.", "The mean ε₂ of the transitions between bands is already over 1 at 0.3 eV, the lowest energy that is looked at, so no onset is given. A clear window, in which it stays under 1 just above the plasmon, is looked for only where the plasmon lies under 5 eV.", "Between 0.5 and 5 eV, a small sphere of it in water absorbs with its most prominent peak at 4.44 eV, where its cross-section for each volume is 122 μm² per μm³ and ε is −2.4 + 3.5i. The sphere's plasmon needs ε₁ near −3.5 and a small ε₂."]}, "run_times": {"this_property": ["r²SCAN single point with independent-particle optics (22 atoms, 6×6×6 k-mesh, 312 bands, k·p interpolation between the k-points): 4.3 min on 4 vCPUs (Intel Xeon Platinum 8375C)."]}}